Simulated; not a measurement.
{"fragment": "Ru(CH2CHCHCH2)(CO)3", "formula": "RuC7H6O3", "covered_by": "CH2CHCHCH2*, 3 in the cell, or 1.9 a nm²", "face": "Ru(0001)", "about": "Part of a network of reactions for the thermal atomic layer deposition of Ru on itself. The slab was cut from the crystal at rev-vdW-DF2's lattice (a = 2.711, c = 4.276 Å), and is 6.4 Å thick, with its lowest 50% of atoms held. In rev-vdW-DF2's tests of this slab with Cl, CO and an adatom, a finer k-mesh than the energies' moved an energy of adsorption by up to 0.01 eV (0.5%), a wider cell (where the site was the same) by 0.01 eV (0.6%), and more held layers by 0.07 eV (3.3%), where the percentages are of those energies' mean size.", "method": "Plane-wave PAW DFT in our DFT code. rev-vdW-DF2 made the structures and vibrations, from starts that learned potentials proposed, and r²SCAN+rVV10, optB88-vdW and RPBE are single points on those structures. optB88-vdW is close kin to rev-vdW-DF2, so their agreement shows little. RPBE has no dispersion, so it binds large fragments too weakly, to the slab and to each other. A star marks what is adsorbed. Energies are electronic, with no zero-point energy unless they say so. PET-MAD ran with D3 dispersion. The slab is Ru100, with its lowest 50 atoms held, in a cell of 1.59 nm² by 25 Å, with a dipole correction. Its k-mesh is 2×2 shifted for structures and 3×3 shifted for energies, which are extrapolated from a Gaussian smearing of 0.2 eV. Each energy had a search for lower electronic states. rev-vdW-DF2's also tested for a magnet, and the other methods have spin only where it found one. In a bond or a structure the slab's atoms are marked (s) and the layer's (l), and z is from the slab's highest atom under the layer alone. Atoms count as bonded within 1.22 times the sum of their covalent radii plus 0.1 Å, and hollows of different stacking aren't told apart. Wavenumbers are with the slab held still, so by the reduced mass the stretch of a bond to one of its atoms is too low, by up to about half where that atom is much the lighter. The layer is held still too, so the stretch of a heavy atom's bond to one of its light atoms can be several times too low. The layer's copies are spectators, and whatever the equation names is added to them. Every structure has that same count, which stay whole on the slab but are arranged anew, and its energy is taken against the layer alone, as its own search arranged it, which needn't be the lowest way. What is added can squeeze the spectators into the rest of a small cell, which can cost more than on a wide face at this coverage. Only a metal atom that is added, bare or in a complex, may bond to spectators, and not if one of its ligands is their like. Any other bond to one counts as another species, and so as another step. Whether such a layer would form, or last at a process's temperature, isn't tested here.", "the_layer_alone_in_rev-vdW-DF2": {"copies_by_their_bonds": {"C to 1 Ru (×2); C to 2 Ru; C to 3 Ru": 2, "C to 1 Ru (×2); C to 3 Ru (×2)": 1}}, "known_errors": ["Against 9 binding energies of H, O and small molecules on Ru, Rh and Ir, derived from measurements, the mean absolute error was 0.33 eV (29% of the mean size) in rev-vdW-DF2, 0.49 (43%) in r²SCAN+rVV10, 0.33 (29%) in optB88-vdW and 0.29 (25%) in RPBE. In rev-vdW-DF2, all of them were too strong. RPBE's error is mostly that of NH₃ and two alkanes, which it binds too weakly or not at all. In rev-vdW-DF2, 7 differences between them of over 0.2 eV (0.61 on average) were 25% off, and 100% had the right sign. So rev-vdW-DF2 missed our pass mark (0.2 eV and 25%, with differences under 50% off and 85% right in sign). Trends between faces are barely tested. No measured case had a halogen, a precursor or a large ligand, or was on Mo or a compound.", "In all 26 whole reactions that were checked against tabulated enthalpies (of metal halides, carbonyls and RuO₄), all four methods put the way from the gaseous precursor to the film too far uphill, by a mean 1.6 to 1.9 eV a molecule (47% to 57% of the mean size). Their spread doesn't show this error, and how it's shared among the steps is unknown.", "That check is of clean faces. Among spectators only two values were checked, water's binding among O on Ru and CO's barrier to burning among O on Rh (with 0.44 of a layer, against the measured 0.5), and the mean absolute error was 0.18 eV (20% of the mean size) in rev-vdW-DF2, 0.33 (37%) in r²SCAN+rVV10, 0.18 (21%) in optB88-vdW and 0.27 (30%) in RPBE. These are too few for a pass.", "A lower arrangement may exist. A fragment that is no step's reactant has seldom had such a start.", "Of 161 random states and tops on covered faces, a search twice as long from another seed found one lower by over 0.1 eV for 29 (18%), by 1.12 eV at most, and only a higher one for 25. It found one for 1 of the 2 that had none.", "In 14 random cases with no spin in the narrower cells, VASP's r²SCAN+rVV10 gave the saddles' heights over their two ends within 0.008 eV of this program's on average (1.0% of their mean size), and 0.04 eV at worst."], "search": "The learned potential PET-MAD relaxed 56 starts, and then 32 changes to the lowest. The starts brought the free molecule down onto the layer or into a hole in it, or took its poses from the clean face, so a lower form may lie behind a barrier. Some were set aside, as it broke up (1 start). Another learned potential relaxed the lowest again. DFT relaxed 5 of the proposed structures. The given state is from one that was taken from the path of a step.", "reaction": "Ru(CH2CHCHCH2)(CO)3(g) → Ru(CH2CHCHCH2)(CO)3*", "its_energy_eV": {"covered": {"rev-vdW-DF2": -4.0, "r²SCAN+rVV10": -4.59, "optB88-vdW": -3.89, "RPBE": -1.02, "range": "3.57 eV, 106% of their mean size (0.70 eV without RPBE)", "signs": "agree"}, "clean": {"rev-vdW-DF2": -4.23, "r²SCAN+rVV10": -4.88, "optB88-vdW": -4.0, "RPBE": -1.61}}, "rise_from_the_clean_face_eV": {"rev-vdW-DF2": 0.23, "r²SCAN+rVV10": 0.29, "optB88-vdW": 0.11, "RPBE": 0.58, "range": "0.47 eV, 155% of their mean size (0.18 eV without RPBE)", "signs": "agree"}, "entrance": "PET-MAD pressed the molecule through the layer onto the slab and lifted it off in several ways, and DFT relaxed only the highest point of the lowest one or two, with the height of its centre held and springs that keep its bonds from stretching far, which can raise it. A point whose layer then moved by over 0.8 Å is passed over, so the easiest way in may be lower. It lay 2.5 Å from the slab, and at -0.56 eV against the free molecule in rev-vdW-DF2. So no clear barrier over the gas was seen, but the potential may hide one further in.", "in_rev-vdW-DF2": {"bonded": "Ru to 3 Ru; C to 1 Ru (×3); C to 3 Ru (×2); H to 1 Ru", "bonded_on_the_clean_face": "Ru to 3 Ru; C to 1 Ru (×3); C to 3 Ru (×2); H to 1 Ru", "bonds_to_the_slab_Å": {"Ru1–Ru(s)": [2.55, 2.68, 2.77], "C7–Ru(s)": [2.22], "C9–Ru(s)": [2.21, 2.34, 2.38], "H10–Ru(s)": [1.99], "C12–Ru(s)": [2.08], "C14–Ru(s)": [1.93], "C16–Ru(s)": [2.04, 2.08, 2.11]}, "own_bonds_Å": {"Ru1–C2": 2.19, "Ru1–C5": 2.38, "C2–C5": 1.4, "C5–C7": 1.44, "C7–C9": 1.46, "C9–H10": 1.14, "Ru1–C12": 1.96, "C12–O13": 1.2, "Ru1–C14": 2.12, "C14–O15": 1.19, "Ru1–O17": 2.23, "C16–O17": 1.26}, "bader_charge_e": -1.38, "bader_charges_e": {"Ru1": 0.63, "C2": -0.13, "C5": -0.07, "C7": -0.09, "C9": -0.27, "C12": 0.67, "O13": -1.14, "C14": 0.68, "O15": -1.12, "C16": 0.36, "O17": -1.1}, "work_function_eV": {"the_layer_alone": 4.05, "with_it": 4.25}, "wavenumbers_cm-1": "65 77 94 114 153 168 177 196 200 209 218 241 280 308 328 345 360 377 381 404 427 435 453 469 475 489 512 696 738 830 883 896 913 1009 1071 1120 1194 1198 1252 1292 1353 1411 1472 1685 1731 2473 2694 2998 3012 3018 3109", "to_the_nearest_spectators_Å": ["H10–H(l) 2.18", "O15–H(l) 2.40", "C16–C(l) 3.06"], "structure_Å": "Ru1 0.00 0.00 2.15; C2 -1.16 0.59 3.91; H3 -1.16 -0.31 4.53; H4 -0.71 1.49 4.35; C5 -2.13 0.72 2.90; H6 -2.82 -0.11 2.70; C7 -2.39 1.97 2.22; H8 -1.73 2.79 2.52; C9 -3.67 2.40 1.67; H10 -3.81 3.51 1.88; H11 -4.58 1.84 2.02; C12 0.71 1.82 2.08; O13 1.13 2.66 2.83; C14 1.91 -0.92 2.01; O15 2.43 -1.21 3.04; C16 -1.03 -2.30 1.32; O17 -0.80 -2.04 2.54; Ru(s) 0.33 1.62 0.04; Ru(s) 1.71 -0.74 0.10; Ru(s) -1.06 -0.70 -0.07; Ru(s) -2.40 1.63 0.03; Ru(s) -5.09 1.59 -0.07; Ru(s) -3.73 3.97 -0.06; Ru(s) -2.47 -3.09 0.12; Ru(s) 0.34 -3.10 -0.02; H(l) -5.84 3.64 2.69; H(l) 3.45 -3.11 1.98; C(l) -3.78 -3.48 1.91"}, "notes_on_the_results": {"doubts": ["Ru(CH2CHCHCH2)(CO)3* has a ligand that touches its Ru only by another atom than the usual C, which is 2.65 Å away.", "Ru(CH2CHCHCH2)(CO)3* on the clean face has a ligand that touches its Ru only by another atom than the usual C, which is 2.66 Å away."]}, "run_times": ["a search for a fragment's layers with the learned potential PET-MAD (180 atoms): 3,199 s on 16 vCPUs (AMD EPYC).", "anneals by molecular dynamics, and relaxations with a learned potential, and not DFT (130 atoms): 150 s on one shared H100.", "relaxations with a learned potential, and not DFT, 2 runs (130 to 147 atoms): 1 to 3 s each on one shared H100.", "rev-vdW-DF2 relaxation of a slab in our DFT code, 9 runs (130 to 147 atoms): 238 to 1,011 s each on 16 vCPUs (AMD EPYC, Intel Xeon).", "rev-vdW-DF2 single point on a slab in our DFT code, with a search for lower electronic states, 6 runs (130 to 147 atoms): 56 to 1,402 s each on 16 vCPUs (AMD EPYC, Intel Xeon).", "a search for a fragment's poses with the learned potential PET-MAD (117 atoms): 2,322 s on 16 vCPUs (AMD EPYC).", "a search for a fragment's poses among spectators with the learned potential PET-MAD (147 atoms): 1,769 s on 16 vCPUs (AMD EPYC).", "r²SCAN+rVV10 single point on a slab in our DFT code, with a search for lower electronic states, 4 runs (130 to 147 atoms): 357 to 1,277 s each on 16 vCPUs (AMD EPYC, Intel Xeon).", "optB88-vdW single point on a slab in our DFT code, with a search for lower electronic states, 4 runs (130 to 147 atoms): 141 to 282 s each on 16 vCPUs (AMD EPYC, Intel Xeon).", "RPBE single point on a slab in our DFT code, with a search for lower electronic states, 4 runs (130 to 147 atoms): 83 to 385 s each on 16 vCPUs (AMD EPYC, Intel Xeon).", "rev-vdW-DF2 force constants of an adsorbate by finite differences in our DFT code, 3 runs (147 atoms): 1,190 to 1,932 s each on 16 vCPUs (AMD EPYC, Intel Xeon).", "rev-vdW-DF2 relaxation with a molecule's height held in our DFT code, with the learned potential PET-MAD choosing the steps, 2 runs (147 atoms): 701 to 1,677 s each on 16 vCPUs (AMD EPYC, Intel Xeon)."]}